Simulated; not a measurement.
{"formula": "TiCoSb", "space_group": "F-43m", "property": "relaxed structure and ground state", "method": {"name": "PBE", "program": "dft", "in_general": "The crystal is relaxed with density functional theory in a plane-wave PAW code, using PBE, a GGA functional, with spin. DFT starts from a learned potential's guess (PET-MAD or PET-OMat) where that lies near the starting structure, and from the starting structure too where the guess goes far. A few collinear magnetic orders are tried wherever a moment survives, and the relaxation keeps the starting symmetry unless such an order lowers it. All this is at 0 K, for perfectly ordered crystals, without zero-point energy, spin–orbit coupling, a Hubbard U or long-range dispersion forces."}, "values": {"volume_Å3_per_atom": 17.05, "density_g_per_cm3": 7.42, "formation_energy_eV_per_atom": -0.654, "band_gap_eV": 1.07, "least_direct_gap_eV": 1.72, "magnetic_order": "none"}, "structure": {"cell": {"a": 5.892}, "sites": [["Ti", "4a", 0, 0, 0], ["Co", "4c", 0.25, 0.25, 0.25], ["Sb", "4b", 0.5, 0.5, 0.5]], "relaxed_in": "PBE", "starting_structure": "a calculated one from the Materials Project", "before_relaxation": {"space_group": "F-43m", "cell": {"a": 5.857}, "sites": [["Ti", "4a", 0, 0, 0], ["Co", "4c", 0.25, 0.25, 0.25], ["Sb", "4b", 0.5, 0.5, 0.5]]}}, "notes_on_the_results": {"notes": ["Relaxed TiCoSb: space group F-43m, 3 atoms in the primitive cell, 17.05 Å³ per atom, 7.42 g/cm³", "Neighbours: Ti has 4 Co at 2.55 Å and 6 Sb at 2.95 Å. Co has 4 Ti at 2.55 Å and 4 Sb at 2.55 Å. Sb has 4 Co at 2.55 Å and 6 Ti at 2.95 Å.", "Formation energy: −0.654 eV per atom, from hcp Ti (space group P6_3/mmc), ferromagnetic hcp Co (space group P6_3/mmc) and rhombohedral Sb (space group R-3m).", "Magnetism: no moments survive from a start with parallel spins.", "Band gap (PBE): 1.07 eV, indirect, from Γ to X. The least direct gap is 1.72 eV, at a point near k = (0.21, 0.21, 0). Here k is in the reciprocal axes of the conventional cell."]}, "run_times": {"this_calculation": ["PBE single point, 2 runs (3 atoms): 4 s (6×6×6 k-mesh, spin-polarised) and 4 s (9×9×9 k-mesh) on 4 vCPUs (AMD EPYC).", "PBE relaxation (3 atoms, 6×6×6 k-mesh, 4 steps): 4 s on 4 vCPUs (AMD EPYC).", "PBE single point with band energies, 3 runs (3 atoms, 6×6×6 k-mesh): from 4 s (bands at 46 k-points) to 4 s (bands at 19 k-points) on 4 vCPUs (AMD EPYC), summing to 12 s.", "Together these used 96 vCPU-seconds."]}}